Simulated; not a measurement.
{"formula": "YNi2As2", "space_group": "P4/nmm", "property": "electric field gradients and quadrupole couplings", "method": {"name": "r²SCAN", "program": "our DFT code", "known_error": "In our tests on 74 crystals, 83 quadrupole couplings of various elements lay typically 10% from the measured ones, and within 25% four times in five, though small ones can be far off."}, "notes": ["The gradients are for atoms at rest. Vzz is the tensor's principal value of largest size. A coupling is the size of eQVzz/h, for the isotope's tabulated quadrupole moment Q (Stone, IAEA, INDC(NDS)-0833, 2021). A site's number counts its element's sites in the structure's order."], "caution": "Some of these results are doubtful; see the notes after them.", "structure": {"origin_choice": 2, "cell": {"a": 4.133, "c": 9.3}, "sites": [["Y", "2c", 0.25, 0.25, 0.2473], ["Ni", "2a", 0.75, 0.25, 0], ["Ni", "2c", 0.25, 0.25, 0.6204], ["As", "2b", 0.75, 0.25, 0.5], ["As", "2c", 0.25, 0.25, 0.87]], "relaxed_in": "r²SCAN", "starting_structure": "a calculated one from the Open Quantum Materials Database"}, "values": {"sites": {"Y": {"Vzz_1e21_V_per_m2": 0.15, "asymmetry": 0.0}, "Ni1": {"Vzz_1e21_V_per_m2": 0.36, "asymmetry": 0.0, "isotope": "61Ni", "quadrupole_coupling_size_MHz": 1.4, "highest_NQR_line_MHz": 0.7}, "Ni2": {"Vzz_1e21_V_per_m2": -0.13, "asymmetry": 0.0, "isotope": "61Ni", "quadrupole_coupling_size_MHz": 0.52, "highest_NQR_line_MHz": 0.26}, "As1": {"Vzz_1e21_V_per_m2": -10.4, "asymmetry": 0.0, "Vzz_axis": "along c", "isotope": "75As", "quadrupole_coupling_size_MHz": 78.5, "highest_NQR_line_MHz": 39.2}, "As2": {"Vzz_1e21_V_per_m2": -0.52, "asymmetry": 0.0, "Vzz_axis": "along c (towards a neighbouring Ni)", "isotope": "75As", "quadrupole_coupling_size_MHz": 3.94, "highest_NQR_line_MHz": 1.97}}}, "ground_state": {"method": "r²SCAN", "program": "our DFT code", "energy_above_hull_meV_per_atom": 47, "magnetic_order": "none"}, "notes_on_the_results": {"notes": ["At As2, a coarser mesh of k-points changes the gradient by 7%.", "By Löwdin's projections, As1's p orbital along the axis of Vzz holds 1.36 electrons, and the two across it 1.16 each on average; As2's p orbital along the axis of Vzz holds 1.31 electrons, and the two across it 1.32 each on average. These counts move charge from anions to cations, so they compare only between sites with like neighbours, and to about 0.03 electron. In our tests such counts followed large changes of a gradient, but not always those of about 10%.", "The gradient at Ni1 and Ni2 is less sure than the known error says. In our repeats of gradients over 0.3 × 10²¹ V/m² that passed our other checks, our DFT code's and VASP's sizes differed by over a quarter at 17 of 48 sites of Ni and 12 of 44 of Ir, against 4% of all others.", "At Y, Ni1 and Ni2, a coarser mesh of k-points may change the gradient by up to a quarter, or by 0.04 × 10²¹ V/m² where it is small.", "The remaining notes are on the crystal's structure and ground state.", "Learned potentials relaxed some other structures of this formula and put them higher, and DFT didn't calculate them, so one may still be lower."]}, "run_times": {"this_property": ["Our DFT code, r²SCAN single point with electric field gradients (10 atoms, 2,352 k-points): 20 s on 16 vCPUs (AMD EPYC).", "Our DFT code, r²SCAN single point with electric field gradients (10 atoms, 1,210 k-points): 38 s on 4 vCPUs (AMD EPYC).", "Our DFT code, r²SCAN single point (10 atoms, 576 k-points): 38 s on 4 vCPUs (AMD EPYC).", "Together these used 10 vCPU-minutes."]}}